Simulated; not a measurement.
{"formula": "Cs2ZnGe3S8", "space_group": "P2_1/c", "property": "relaxed structure and ground state", "method": {"name": "vdW-DF-cx", "program": "VASP 6.6.1", "in_general": "The crystal is relaxed with density functional theory in VASP, a plane-wave PAW code, using vdW-DF-cx, a nonlocal van der Waals functional, with spin. DFT starts from a learned potential's guess (PET-MAD or PET-OMat) where that lies near the starting structure, and from the starting structure too where the guess goes far. A few collinear magnetic orders are tried wherever a moment survives, and the relaxation keeps the starting symmetry unless such an order lowers it. All this is at 0 K, for perfectly ordered crystals, without zero-point energy, spin–orbit coupling or a Hubbard U. VASP gives the energies, forces and stresses, and our own optimiser moves the atoms and the cell, with the stress corrected for the finite cutoff."}, "structure": {"cell": {"a": 7.243, "b": 16.94, "c": 14.933, "beta": 124.66}, "sites": [["Cs", "4e", 0.163, 0.057, 0.3867], ["Cs", "4e", 0.2099, 0.6529, 0.4409], ["Zn", "4e", 0.2039, 0.1471, 0.7394], ["Ge", "4e", 0.3043, 0.6479, 0.7691], ["Ge", "4e", 0.4666, 0.0206, 0.1948], ["Ge", "4e", 0.4719, 0.6835, 0.2057], ["S", "4e", 0.1887, 0.6461, 0.8768], ["S", "4e", 0.1536, 0.5441, 0.6487], ["S", "4e", 0.1541, 0.7479, 0.1509], ["S", "4e", 0.3273, 0.0346, 0.8511], ["S", "4e", 0.3194, 0.2357, 0.3407], ["S", "4e", 0.3523, 0.1422, 0.1191], ["S", "4e", 0.3515, 0.5613, 0.1293], ["S", "4e", 0.328, 0.1499, 0.6265]], "relaxed_in": "vdW-DF-cx", "starting_structure": "a calculated one from the Open Quantum Materials Database", "before_relaxation": {"space_group": "P2_1/c", "cell": {"a": 7.311, "b": 17.079, "c": 14.728, "beta": 116.02}, "sites": [["Cs", "4e", 0.1329, 0.0613, 0.3893], ["Cs", "4e", 0.2206, 0.6509, 0.4546], ["Zn", "4e", 0.2406, 0.1464, 0.743], ["Ge", "4e", 0.2767, 0.6491, 0.7772], ["Ge", "4e", 0.4628, 0.0204, 0.2021], ["Ge", "4e", 0.4766, 0.6847, 0.2061], ["S", "4e", 0.1095, 0.6475, 0.8701], ["S", "4e", 0.1696, 0.5441, 0.6673], ["S", "4e", 0.1764, 0.7418, 0.175], ["S", "4e", 0.3317, 0.0344, 0.8494], ["S", "4e", 0.3411, 0.2457, 0.3546], ["S", "4e", 0.3617, 0.1408, 0.1315], ["S", "4e", 0.3883, 0.5632, 0.1346], ["S", "4e", 0.3928, 0.149, 0.6312]]}}, "values": {"volume_Å3_per_atom": 26.91, "density_g_per_cm3": 3.55, "formation_energy_eV_per_atom": -0.774, "band_gap_eV": 2.01, "least_direct_gap_eV": 2.04, "magnetic_order": "none"}, "notes_on_the_results": {"notes": ["Relaxed Cs₂ZnGe₃S₈: space group P2_1/c, 56 atoms in the primitive cell, 26.91 Å³ per atom, 3.55 g/cm³", "Neighbours: Cs1 has 10 S at 3.44 to 4.24 Å, 1 Zn at 4.11 Å and 3 Ge (1 at 4.19, 1 at 4.20 and 1 at 4.27 Å) [1 more S at 4.92 Å]. Cs2 has 10 S at 3.52 to 4.00 Å [1 more S at 4.42 Å]. Zn has 4 S (1 at 2.32, 2 at 2.34 and 1 at 2.35 Å) [ZnS₄ tetrahedron, angles 106 to 113°]. Ge1, Ge2 and Ge3 have 4 S at 2.18 to 2.30 Å [GeS₄ tetrahedron, angles 96 to 117°]. S1 has 1 Ge at 2.20 Å, 1 Zn at 2.34 Å (Ge–S–Zn 105°) and 3 Cs (1 at 3.45, 1 at 3.52 and 1 at 4.24 Å). S2 and S7 have 2 Ge at 2.24 to 2.30 Å (84 to 101° apart) and 3 Cs at 3.60 to 3.98 Å. S3 and S6 have 2 Ge at 2.24 to 2.29 Å (84 to 99° apart) and 2 Cs at 3.64 to 3.82 Å. S4 and S5 have 1 Ge at 2.18 Å, 1 Zn at 2.34 to 2.35 Å (Ge–S–Zn 100 to 101°) and 3 Cs at 3.44 to 4.00 Å. S8 has 1 Ge at 2.19 Å, 1 Zn at 2.32 Å (Ge–S–Zn 107°) and 1 Cs at 3.44 Å. The shortest Ge–Ge distance is 3.04 Å and Zn–Ge 3.47 Å.", "DFT ends in this structure both from the starting structure and from a learned potential's guess.", "Formation energy: −0.774 eV per atom, from bcc Cs (space group Im-3m), hcp Zn (space group P6_3/mmc), Ge (space group Fd-3m) and orthorhombic S₈ (space group Fddd).", "Magnetism: no moments survive from a start with parallel spins.", "Band gap (vdW-DF-cx): 2.01 eV, indirect, from a point near k = (0.45, 0, −0.66) to Γ. The least direct gap is 2.04 eV, at Γ. Here k is in the reciprocal axes of the conventional cell."]}, "run_times": {"this_calculation": ["The learned potential PET-MAD, first guess at the structure, which DFT may not use (56 atoms): 15 s on 4 vCPUs (Intel Xeon).", "VASP, vdW-DF-cx single point, 3 runs (56 atoms): from 12 min (4 k-points, spin-polarised, light settings) to 21 min (20 k-points) on 32 vCPUs, summing to 47 min.", "The learned potential PET-OMat, finite-difference Hessian to precondition DFT's relaxation, 3 runs (56 atoms): 19 to 29 s each on 4 vCPUs, summing to 71 s.", "VASP, vdW-DF-cx relaxation, 3 runs (56 atoms): from 14 min (4 k-points, 3 steps) to 68 min (3 k-points, 14 steps) on 32 vCPUs, summing to 2.0 h.", "VASP, vdW-DF-cx single point with band energies (56 atoms, 8 k-points, bands at 73 k-points): 92 min on 32 vCPUs (AMD EPYC).", "Together these used 139 vCPU-hours."]}}